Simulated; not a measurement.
{"formula": "SrAu2SnSe4", "space_group": "I222", "property": "point defect", "of": {"defect": "Sr on Sn's site"}, "method": {"name": "r²SCAN+rVV10 supercell at one k-point, searched from several starting structures in PBEsol, corrected for its size, and set against HSE06's band edges", "program": "VASP 6.6.1, with our DFT code for the band edges and the permittivity, and pydefect 0.10.1 for the correction"}, "notes": ["Charges from 0 to −2 were calculated, in a supercell of 48 atoms whose images lie 11.4 Å apart. There, at one mean-value k-point, away from Γ, VASP relaxed six defect structures with PBEsol, and then, with r²SCAN+rVV10, the best at each charge that the defect held. A relaxation stops, often at its first step in the second functional, once it is predicted to gain under 4 meV more in the first or 8 meV in the second, and that gain is counted. One that runs out of steps may have up to 50 meV left. The size correction (after Kumagai and Oba) uses a static permittivity of 9 to 20 by axis."], "caution": "Some of these results are doubtful; see the notes after them.", "structure": {"cell": {"a": 6.806, "b": 7.849, "c": 8.288}, "sites": [["Sr", "2a", 0, 0, 0], ["Au", "4h", 0.5, 0.3105, 0], ["Sn", "2d", 0, 0.5, 0], ["Se", "8k", 0.2136, 0.3077, 0.1776]], "relaxed_in": "r²SCAN+rVV10", "starting_structure": "a calculated one, made by putting other elements into a structure from the Materials Project or the Crystallography Open Database and relaxing it with the learned potential PET-OMat"}, "values": {"stable_charges": null, "transition_levels": null, "formation_energy_with_fermi_level_at_valence_band_top_eV": null, "formation_energy_with_fermi_level_in_mid_gap_eV": null}, "ground_state": {"method": "r²SCAN+rVV10", "program": "our DFT code", "energy_above_hull_meV_per_atom": 54, "magnetic_order": "none"}, "notes_on_the_results": {"notes": ["The band edges are HSE06's, by our DFT code, 1.3 eV apart. Aligned by the mean electrostatic potential, HSE06's valence-band top lies 0.20 eV below r²SCAN+rVV10's, and its conduction-band bottom 0.21 eV above r²SCAN+rVV10's, whose gap is 0.90 eV with the supercell's settings. These values leave out spin–orbit coupling, which narrows the ground state's gap by 0.03 eV. Unless it is said below, a deep level stays put while those edges move, so its depth changes by that edge's shift.", "The defect's levels aren't settled, since at a charge of −2 the whole cell rearranged. Started from the same rearrangement, the perfect supercell gains nothing that matters in PBEsol, so the rearrangement is the defect's own, and reaches too far for this cell.", "These further numbers aren't settled. A state at a charge of −2 isn't counted, since the whole cell rearranged. r²SCAN+rVV10 has only that state, and so no level. The formation energy in mid-gap is then 1.03 eV, under the conditions of growth that favour the defect most.", "The remaining notes are on the crystal's structure and ground state.", "At its size, the gap in r²SCAN+rVV10 is typically 20 to 40% too narrow, by our tests, and can be under half the real one."], "on_the_method": {"known_error": "This sort of defect wasn't checked systematically, but donors' levels deeper than 0.1 eV were 0.4 eV from measured ones on average, and anion vacancies' 0.6 eV; formation energies were 0.5 eV off for Schottky and Frenkel pairs, nearly all in halides, and a like calculation of neutral oxygen vacancies was 0.8 eV off."}}, "run_times": {"this_property": ["Our DFT code, r²SCAN single point, 2 runs (8 atoms): 11 s (45 k-points) and 18 s (192 k-points) on 4 vCPUs (AMD EPYC).", "Our DFT code, r²SCAN single point with band energies, 2 runs (8 atoms, 108 k-points): 18 s (bands at 8 k-points) and 38 s (bands at 95 k-points) on 4 vCPUs (AMD EPYC).", "Our DFT code, HSE06 single point with band energies (8 atoms, 4×4×4 k-mesh, bands at 1 k-point): 74 s on 16 vCPUs (Intel Xeon).", "Our DFT code, r²SCAN single point with band energies (8 atoms, 108 k-points, bands at 4 k-points): 7 s on 4 vCPUs (AMD EPYC).", "Our DFT code, r²SCAN DFPT Γ-point phonons, permittivity and Born charges with their ground state (8 atoms, 108 k-points, further k-points of its own for the field's response): 93 s on 16 vCPUs (Intel Xeon).", "Our DFT code, r²SCAN DFPT Γ-point phonons with their ground state (8 atoms, 384 k-points): 3.1 min on 16 vCPUs (Intel Xeon).", "pydefect, finite-size charge corrections, 4 runs: 1 to 2 s each on 4 vCPUs (AMD EPYC), summing to 6 s.", "Its runs, timed or not, include those on the perfect crystal, and any on an element, but not those behind its hull of competing phases."]}}